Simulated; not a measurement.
{"formula": "MgNiGe2O6", "space_group": "P2_1/c", "property": "magnetic ground state among collinear orders", "method": {"name": "r²SCAN+U (U = 2.4 eV on Ni)", "program": "dft", "known_error": "On oxides and halides with a U in our tests, it told rightly whether a magnet has a net moment or is an antiferromagnet in 158 of 184, missed measured ordered moments by 0.3 μB on average, and gave an order to 10 of 11 that really have none. Its competing phases and elements may have used any of our builds. Put on one zero, their energies agreed within 0.13 meV per atom in nine of ten, but about one magnetic run in fifty ended in another state."}, "notes": ["The moments are spins alone, and a site's is that within a sphere whose radius is about 0.4 of its atom's shortest bond.", "A label such as O2 counts that element's sites, in the structure's order.", "In our tests on oxides of divalent Mn or Ni, the gap in r²SCAN with a U was mostly too narrow, by up to 1.8 eV."], "caution": "Some of these results are doubtful; see the notes after them.", "structure": {"cell": {"a": 9.694, "b": 8.902, "c": 5.336, "beta": 103.57}, "sites": [["Mg", "4e", 0.243, 0.0088, 0.445], ["Ni", "4e", 0.2461, 0.6585, 0.4537], ["Ge", "4e", 0.0569, 0.1603, 0.8352], ["Ge", "4e", 0.4584, 0.1557, 0.2465], ["O", "4e", 0.1128, 0.1773, 0.1808], ["O", "4e", 0.1285, 0.6627, 0.7367], ["O", "4e", 0.1388, 0.0111, 0.7292], ["O", "4e", 0.3572, 0.6601, 0.1718], ["O", "4e", 0.3747, 0.5149, 0.6935], ["O", "4e", 0.3857, 0.2068, 0.514]], "relaxed_in": "r²SCAN+U (U = 2.4 eV on Ni)", "starting_structure": "a calculated one from the Materials Project"}, "values": {"magnetic_order": "antiferromagnetic", "kind_of_order_is_decided_in_this_method": true, "net_moment_μB_per_formula_unit": 0.0, "site_moments_μB": {"Ni": [1.71, -1.71], "O2": [0.05, -0.05], "O4": [0.06, -0.06]}, "list_of_orders": [{"order": "the ground state's order (spins opposed in none of the Ni–Ni pairs at 3.13 Å, all at 5.59 Å and all at 5.66 Å)", "energy_meV_per_magnetic_atom": -2.0}, {"order": "spins opposed in none of the Ni–Ni pairs at 3.13 Å, all at 5.59 Å and none at 5.66 Å", "energy_meV_per_magnetic_atom": -1.1}, {"order": "spins opposed in none of the Ni–Ni pairs at 3.13 Å, none at 5.59 Å and all at 5.66 Å", "energy_meV_per_magnetic_atom": -0.9}, {"order": "spins opposed in half of the Ni–Ni pairs at 3.13 Å, all at 5.59 Å and all at 5.66 Å", "energy_meV_per_magnetic_atom": -0.6}, {"order": "parallel spins", "energy_meV_per_magnetic_atom": 0}, {"order": "spins opposed in all of the Ni–Ni pairs at 3.13 Å, none at 5.59 Å and all at 5.66 Å", "energy_meV_per_magnetic_atom": 0.4}]}, "ground_state": {"method": "r²SCAN+U", "program": "dft", "energy_above_hull_meV_per_atom": 25}, "notes_on_the_results": {"notes": ["By their coarse meshes of k-points, the list's energies can be several meV off.", "Another structure of this formula, one from the Materials Project in space group C2/c, lies 12 meV per atom below the crystal.", "Spins are parallel out to 5.34 Å, and opposed in all of the Ni–Ni pairs at 5.59 Å and in all at 5.66 Å. The spins form alternating (100) layers, 4.8 Å apart.", "This is the lowest state found from 14 collinear starts. The list's distances and energies, per Ni, are from rougher runs with fewer k-points, on the structure relaxed from parallel spins. With the full k-points, and relaxed only where that promised a gain, this state lies 2.0 meV per Ni below parallel spins. Relaxing this order promised next to no gain, so its structure is the one to which the parallel start relaxed. The list leaves out further states, from −0.3 up."]}}